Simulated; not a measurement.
{"formula": "Sc4RuPd3", "space_group": "P4/mmm", "property": "electric field gradients and quadrupole couplings", "method": {"name": "r²SCAN", "program": "dft", "known_error": "In our tests on 74 crystals, 83 quadrupole couplings of various elements lay typically 10% from the measured ones, and within 25% four times in five, though small ones can be far off."}, "caution": "Some of these results are doubtful; see the notes after them.", "values": {"sites": null}, "structure": {"cell": {"a": 3.256, "c": 13.159}, "sites": [["Sc", "2g", 0, 0, 0.1164], ["Sc", "2g", 0, 0, 0.3732], ["Ru", "1c", 0.5, 0.5, 0], ["Pd", "1d", 0.5, 0.5, 0.5], ["Pd", "2h", 0.5, 0.5, 0.2484]], "relaxed_in": "r²SCAN", "starting_structure": "a calculated one from the Alexandria database"}, "ground_state": {"method": "r²SCAN", "program": "dft", "energy_above_hull_meV_per_atom": 6, "magnetic_order": "none"}, "notes_on_the_results": {"notes": ["The gradients are for atoms at rest. Vzz is the tensor's principal value of largest size, in 10²¹ V/m², and η its asymmetry. C_Q is the size of eQVzz/h, for ⁴⁵Sc, which has spin 7/2 and Q = −220 mb (Stone, IAEA, INDC(NDS)-0833, 2021). A site's number counts its element's sites in the structure's order. None is given as a value, since a gradient at Sc didn't settle.", "At Sc1, Vzz = +0.34 along c (towards a neighbouring Sc) and η = 0, so ⁴⁵Sc has C_Q = 1.83 MHz and its highest NQR line at 0.392 MHz. A coarser mesh of k-points changes it by 7%.", "The gradient at Sc2 didn't settle, since its Vzz of about +0.05 changes by 0.04 on a coarser mesh of k-points.", "Vzz at other sites: Ru +5.83, Pd1 +0.15, Pd2 −2.61. Vzz at Pd1 is unsure, since it changes much with the k-points.", "At another element's site that isn't called unsure, a coarser mesh of k-points may change the gradient by up to a quarter, or by 0.04 × 10²¹ V/m² where it is small."]}, "run_times": {"this_property": ["r²SCAN single point with electric field gradients (8 atoms, 2,888 k-points): 10 s on 16 vCPUs (AMD EPYC).", "r²SCAN single point with electric field gradients (8 atoms, 1,350 k-points): 29 s on 4 vCPUs (AMD EPYC).", "Together these used 4.6 vCPU-minutes."]}}